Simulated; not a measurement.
{"formula": "RhSbP", "space_group": "P2_1/c", "property": "point defect", "of": {"defect": "Rh vacancy"}, "method": {"name": "r²SCAN supercell at one k-point, searched from several starting structures in PBEsol, corrected for its size, and set against HSE06's band edges", "program": "VASP 6.6.1, with our DFT code for the band edges and the permittivity, and pydefect 0.10.1 for the correction"}, "notes": ["Charges from +3 to −3 were calculated, in a supercell of 72 atoms whose images lie 11.5 Å apart. There, at one mean-value k-point, away from Γ, VASP relaxed 18 defect structures with PBEsol, and then, with r²SCAN, the best at each charge that the defect held. A relaxation stops, often at its first step in the second functional, once it is predicted to gain under 4 meV more in the first or 8 meV in the second, and that gain is counted. One that runs out of steps may have up to 50 meV left. The size correction (after Kumagai and Oba) uses a static permittivity of 30 to 32 by axis."], "caution": "Some of these results are doubtful; see the notes after them.", "values": {"host_band_gap_eV": 0.73, "stable_charges": [0, -1], "further_charges_may_be_stable": true, "transition_levels": [{"charges": "0/-1", "above_valence_band_eV": 0.37, "below_conduction_band_eV": 0.36}], "formation_energy_with_fermi_level_at_valence_band_top_eV": {"+1": 3.8, "0": 3.79, "-1": 4.16, "-3": 5.64}, "formation_energy_with_fermi_level_in_mid_gap_eV": 3.79, "growth_for_these_energies": {"favours_the_defect": "most", "chemical_potentials_from_elements_at_0_K_eV": {"Rh": -1.06}, "in_equilibrium_with": ["solid RhP₂ from the Materials Project", "solid RhSb₃ from the Materials Project"]}, "opposite_growth": {"chemical_potentials_from_elements_at_0_K_eV": {"Rh": -0.94}, "in_equilibrium_with": ["solid RhSb₂ from the Materials Project", "solid Rh₂P from the Materials Project"], "adds_to_formation_energy_eV": 0.12}, "unpaired_electrons": {"0": 1, "-1": null}, "capture_of_a_carrier": {"charge_before": -1, "captures": "hole", "zero_phonon_line_eV": 0.37, "relaxation_energy_eV": 0.06, "mean_phonon_energy_meV": null, "huang_rhys_factor": null, "classical_barrier_to_nonradiative_capture_eV": null, "emission_peak_if_radiative_eV": 0.31, "emission_width_at_300_K_eV": 0.13}}, "structure": {"cell": {"a": 6.239, "b": 6.199, "c": 6.256, "beta": 113.52}, "sites": [["Rh", "4e", 0.2058, 0.0158, 0.2032], ["Sb", "4e", 0.3421, 0.6237, 0.1402], ["P", "4e", 0.1488, 0.1364, 0.8273]], "relaxed_in": "r²SCAN", "starting_structure": "a calculated one from the Alexandria database"}, "ground_state": {"method": "r²SCAN", "program": "our DFT code", "energy_above_hull_meV_per_atom": 0, "magnetic_order": "none"}, "notes_on_the_results": {"notes": ["Aligned by the mean electrostatic potential, HSE06's valence-band top lies 0.20 eV below r²SCAN's, and its conduction-band bottom 0.03 eV below r²SCAN's, whose gap is 0.56 eV with the supercell's settings. These values leave out spin–orbit coupling, which narrows the ground state's gap by 0.04 eV. Unless it is said below, a deep level stays put while those edges move, so its depth changes by that edge's shift.", "No positive state was found to be stable in the gap (though the crossing (+1/0) lies only 0.02 eV inside the valence band).", "At a charge of 0, with one unpaired electron and 40% of the atoms' spin on one Sb, two P and one Rh, its 3 nearest P (at first 2.35 Å away) move by under 0.05 Å on average, its 3 nearest Sb (at first 2.66 Å away) move about 0.1 Å inwards, and its nearest Rh (at first 2.81 Å away) moves by under 0.05 Å on average. At a charge of −1, its 3 nearest P (at first 2.35 Å away) move by up to 0.1 Å outwards and 0.2 Å inwards, its 3 nearest Sb (at first 2.66 Å away) move by up to 0.3 Å inwards, and its nearest Rh (at first 2.81 Å away) moves about 0.1 Å inwards.", "At a charge of −1 the defect can capture a hole from the valence-band top, which frees 0.37 eV. The atoms then move, by 4.3 amu^½ Å in mass-weighted distance, and give 0.06 eV to phonons, so the emission peaks at 0.31 eV. They relax too little within the cell for the phonons' energy to be told from noise, but by a classical estimate the band is 0.13 eV wide at half its height at 300 K. As it came, that energy is 34 meV, for a Huang–Rhys factor of 1.8, which is only for information. The two states' parabolas cross 0.42 eV up, which is the classical barrier to capture without light. Any error in HSE06's gap passes into these energies. With so little relaxation the barrier can't be told from noise either. In our tests in GaN, this method's emission peaks were 0.15 to 0.9 eV too low.", "The spin isn't settled, since with two unpaired electrons the charge of −1 lies only about 0.10 eV higher than with none.", "These further numbers aren't settled. A state at a charge of −2 isn't counted, since a carrier is too loosely held for this method to be trusted on its energy. If it is counted, then by r²SCAN's own states, at +1, 0, −1, −2 and −3, (−1/−2) lies 0.07 eV below the conduction-band bottom. A carrier in a wide orbital is counted from its band edge there, and moves with it from r²SCAN to HSE06. The energy of so spread an electron depends on the cell. At its one k-point, the perfect crystal's lowest empty level lies 0.08 eV above the conduction-band bottom.", "Two or more of the vacancy's holes can bond the anions around it in many ways, and the search began from few of those. In our tests on cations' vacancies a wider one lowered some states by over 1 eV, and changed the stable charges of 25 of 38, mostly by adding a positive one low in the gap. So at the charges that hold that many holes the energy may be too high, and a stable charge or a level may be missing or wrong. The charge +1 would be stable if its energy weren't taken to move with the valence-band top from r²SCAN to HSE06. In our runs HSE06 gave about two thirds of such defects a positive charge, so any level near that band may be wrong, and +1 may be stable.", "At a charge of +1 and −3, where it isn't stable, the last carriers may be the band's own, which only so small a cell holds near the defect. Each charge's spin was chosen at a k-point that splits degenerate levels, and in PBEsol unless another came close there, so a higher one may be the true one.", "The remaining notes are on the crystal's structure and ground state.", "Without spin–orbit coupling, a narrow gap in r²SCAN of a compound of Sb, Te, Hg or Tl can be too wide as well as too narrow."], "on_the_method": {"known_error": "This sort of defect wasn't checked systematically, but donors' levels deeper than 0.1 eV were 0.4 eV from measured ones on average, and anion vacancies' 0.6 eV; formation energies were 0.5 eV off for Schottky and Frenkel pairs, nearly all in halides, and a like calculation of neutral oxygen vacancies was 0.8 eV off."}}, "run_times": {"this_property": ["Our DFT code, r²SCAN single point (12 atoms, 48 k-points): 12 s on 4 vCPUs (AMD EPYC).", "Our DFT code, HSE06 single point with band energies (12 atoms, 72 k-points, bands at 8 k-points): 3.5 min on 16 vCPUs (AMD EPYC).", "Our DFT code, r²SCAN single point with band energies (12 atoms, 96 k-points, bands at 4 k-points): 10 s on 4 vCPUs (AMD EPYC).", "Our DFT code, r²SCAN DFPT Γ-point phonons, permittivity and Born charges with their ground state (12 atoms, 180 k-points, 900-point k-mesh for the density and further k-points of its own for the field's response): 3.4 min on 16 vCPUs (AMD EPYC).", "pydefect, finite-size charge corrections, 23 runs: 2 to 3 s each on 4 vCPUs (AMD EPYC), summing to 52 s.", "Its runs, timed or not, include those on the perfect crystal, and any on an element, but not those behind its hull of competing phases."]}}